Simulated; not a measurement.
{"material": "amorphous AlNbO₄ on monolayer WS₂", "family": "amorphous insulators on monolayer channels", "design": {"channel": "WS2", "host": "Al", "guest": "Nb", "share": 0.5, "nitrogen": 0}, "what": "one periodic stack of amorphous AlNbO₄ and monolayer WS₂, with two interfaces", "formula": "Al20Nb20W12H8O84S24", "method": "A stack is periodic, with one perfect trigonal prismatic sheet of 12 formula units between the two faces of a film of the insulator. The film was melted and quenched alone by the learned potential PET-MAD, with every mass set to 25 u, and four hydrogens on each face, which extra anions balance (two H₂O in an oxide). Restraints kept it within 21 Å, the anions apart, and each hydrogen on an anion near its face. That potential, with D3's dispersion, laid the sheet on the film and set the stack's height. Then r²SCAN+rVV10 relaxed its atoms for up to about eight steps at Γ, and r²SCAN at one other k-point lined up the sheet and the film's middle by the potentials at their atoms. The insulator's edges are medians over 6 cells of the glass alone, which PET-MAD quenched and r²SCAN relaxed. They are from PBE0 with 1/ε∞ of exact exchange, in one snapshot of PET-MAD's zero-point and 300 K vibrations. The sheet is cut from the 2H crystal, as r²SCAN+rVV10 relaxes that. Its edges are the free sheet's in HSE06, each moved as spin–orbit coupling moves r²SCAN's. The code is our DFT code, but for the crystal, the spin–orbit shifts and the glass's ε∞, which are VASP's.", "check_against_measurements": {"summary": "This method failed its check, against 20 barriers for holes by photoemission on MoS₂ and WS₂ of one or more layers. A change of insulator was 1.31 eV off (root mean square), where 0.5 was allowed and predicting no change gives 1.28. The values were 1.0 eV off, and the worst, one each of TiO₂ and ZnO, 2.5 eV. Three changes of channel on silica were 0.95 eV off, against 0.57. Six conduction edges by internal photoemission were from 0.4 eV too low to 1.4 eV too high. These figures are from before hydrogen was tethered to the anions in the melt. The channel's gap, which the barrier for electrons subtracts, is unchecked, as are the density, the permittivity and the bonds.", "properties": {}}, "caveats": ["The barriers rest on the dipoles of the film's faces, which the potential and the assumed amount of hydrogen set, and the standard errors leave that out. The potential feels no long-range field, and nothing keeps a film unpolarised. So a stack's barriers are for the film's middle, between faces whose own can differ by 2 eV. An insulator that is grown on a sheet may meet it quite differently, and its screening of the sheet's gap isn't included.", "A stack has a gap if r²SCAN gives it over 0.3 eV at its one k-point. The others are averaged in, and the mean is unsound if they are the majority.", "By our own rule, a cell is partly crystallised if its cations' strongest Bragg peak is over half a perfect crystal's. Glassy ones have 0.15 to 0.4 of it, and some lie between.", "The hybrid's gaps of these glasses can miss those of real films by about 2 eV either way. Silica's is 9.9 eV against a measured 8.9 (Afanas'ev and Stesmans, 2000).", "The quick quench leaves defects in some films, such as molecules of water, or silicon with under four anions."], "against_photoemission": "This very pair wasn't compared. In the check's Al₂O₃ on monolayer WS₂, the barrier for holes is 0.32 eV above one group's measured value. This design may miss by another amount.", "this_stack": {"electron_barrier_ev": -0.103, "hole_barrier_ev": 3.88, "r2scan_gap_at_one_k_point_ev": 1.26}, "mean_of_all_stacks": {"electron_barrier_ev": 0.404, "hole_barrier_ev": 3.374, "percent_with_a_gap": 100.0}, "partly_crystallised": false, "strongest_bragg_peak_of_the_cations": 0.258, "closest_pair_across_without_hydrogen": {"atoms": "S–O", "angstrom": 2.87}, "hydrogens_on_no_anion": 0, "oxygens_with_two_or_more_hydrogens": 0, "quench_ps": 14.4, "structure_from_learned_potential": {"lattice_angstrom": [[10.97, 0.0, 0.0], [-5.485, 9.5, 0.0], [0.0, 0.0, 26.536]], "sites_fractional": [["W", 0.1593, 0.6642, 0.0561], ["S", 0.8271, 0.3312, 0.997], ["S", 0.8258, 0.3313, 0.1151], ["W", 0.3263, 0.9982, 0.0557], ["S", 0.9928, 0.6649, 0.9974], ["S", 0.9928, 0.6645, 0.1151], ["W", 0.1601, 0.165, 0.0563], ["S", 0.825, 0.8302, 0.9991], ["S", 0.8271, 0.832, 0.1153], ["W", 0.3265, 0.4984, 0.0559], ["S", 0.9933, 0.1649, 0.9983], ["S", 0.9938, 0.1653, 0.1155], ["W", 0.4931, 0.8318, 0.0564], ["S", 0.1595, 0.4978, 0.9972], ["S", 0.1607, 0.4988, 0.1148], ["W", 0.4929, 0.3308, 0.0558], ["S", 0.158, 0.9976, 0.9971], ["S", 0.1596, 0.9978, 0.1145], ["W", 0.6588, 0.6639, 0.0571], ["S", 0.3259, 0.3317, 0.997], ["S", 0.3271, 0.3323, 0.1147], ["W", 0.8261, 0.9988, 0.057], ["S", 0.494, 0.6654, 0.9976], ["S", 0.4923, 0.665, 0.1154], ["W", 0.6595, 0.1649, 0.0559], ["S", 0.3263, 0.8308, 0.9971], ["S", 0.3257, 0.8316, 0.1148], ["W", 0.826, 0.4973, 0.0561], ["S", 0.493, 0.1646, 0.9966], ["S", 0.4926, 0.1646, 0.1148], ["W", 0.993, 0.8308, 0.0564], ["S", 0.6599, 0.4993, 0.9974], ["S", 0.6588, 0.4966, 0.1151], ["W", 0.993, 0.3317, 0.0565], ["S", 0.6601, 0.9975, 0.9977], ["S", 0.659, 0.9993, 0.1151], ["Nb", 0.1966, 0.0526, 0.5551], ["Nb", 0.2267, 0.3559, 0.5094], ["O", 0.5852, 0.1355, 0.774], ["Al", 0.4012, 0.4127, 0.6149], ["O", 0.8439, 0.9955, 0.9117], ["O", 0.6324, 0.6335, 0.4381], ["O", 0.8079, 0.6952, 0.5225], ["Nb", 0.7824, 0.3709, 0.6405], ["O", 0.9538, 0.3993, 0.6176], ["Al", 0.3644, 0.748, 0.5598], ["O", 0.1351, 0.4208, 0.7902], ["Al", 0.6938, 0.512, 0.545], ["O", 0.4576, 0.7246, 0.6114], ["Al", 0.631, 0.1165, 0.7152], ["O", 0.1493, 0.9034, 0.8108], ["Al", 0.7494, 0.4895, 0.7947], ["O", 0.6121, 0.0789, 0.4885], ["O", 0.7316, 0.9397, 0.625], ["O", 0.4259, 0.3737, 0.6735], ["O", 0.8894, 0.4514, 0.7813], ["O", 0.7359, 0.5374, 0.3118], ["O", 0.2799, 0.1357, 0.2923], ["O", 0.7696, 0.5117, 0.6748], ["Al", 0.9347, 0.7256, 0.5708], ["Al", 0.8113, 0.0452, 0.2592], ["O", 0.0741, 0.0772, 0.8318], ["O", 0.9239, 0.4561, 0.3062], ["O", 0.3277, 0.1673, 0.7518], ["O", 0.5952, 0.415, 0.7633], ["O", 0.7295, 0.677, 0.2183], ["O", 0.1237, 0.7446, 0.3481], ["Al", 0.8273, 0.9989, 0.7539], ["O", 0.3605, 0.0941, 0.5113], ["O", 0.0222, 0.2781, 0.8759], ["O", 0.1563, 0.1409, 0.4917], ["Nb", 0.2443, 0.9188, 0.3773], ["O", 0.3101, 0.0829, 0.6145], ["O", 0.3822, 0.7672, 0.2497], ["Nb", 0.4845, 0.0866, 0.6136], ["Al", 0.056, 0.3207, 0.6102], ["O", 0.698, 0.8964, 0.2207], ["O", 0.0036, 0.1506, 0.3698], ["O", 0.1042, 0.8566, 0.551], ["O", 0.569, 0.3788, 0.3867], ["Al", 0.4821, 0.3011, 0.7189], ["Nb", 0.9107, 0.9843, 0.6421], ["O", 0.4029, 0.793, 0.4927], ["Al", 0.1911, 0.3887, 0.8493], ["O", 0.3887, 0.9441, 0.329], ["Nb", 0.4364, 0.2995, 0.3183], ["O", 0.6256, 0.4038, 0.4952], ["O", 0.9447, 0.8265, 0.8952], ["O", 0.5786, 0.6957, 0.2985], ["O", 0.518, 0.9855, 0.6635], ["O", 0.5865, 0.526, 0.5947], ["O", 0.672, 0.9668, 0.7234], ["Nb", 0.0221, 0.0917, 0.4359], ["O", 0.3612, 0.6128, 0.408], ["O", 0.8937, 0.5155, 0.3978], ["O", 0.8401, 0.5388, 0.5813], ["O", 0.4464, 0.0693, 0.4103], ["O", 0.5655, 0.2305, 0.3145], ["O", 0.565, 0.2234, 0.6792], ["O", 0.1457, 0.2947, 0.2831], ["O", 0.7152, 0.1337, 0.8636], ["O", 0.8712, 0.7776, 0.6238], ["Nb", 0.7451, 0.408, 0.3545], ["Nb", 0.9777, 0.3708, 0.7519], ["O", 0.8162, 0.9245, 0.8131], ["O", 0.6534, 0.9951, 0.2966], ["O", 0.9246, 0.8964, 0.4408], ["Al", 0.5604, 0.447, 0.4452], ["O", 0.9489, 0.0144, 0.2787], ["Nb", 0.4207, 0.9875, 0.4783], ["Nb", 0.1072, 0.1272, 0.3164], ["Nb", 0.245, 0.6038, 0.6564], ["O", 0.301, 0.3109, 0.8415], ["Nb", 0.4639, 0.6556, 0.4653], ["Al", 0.2404, 0.4335, 0.3875], ["O", 0.3335, 0.5664, 0.5255], ["O", 0.7455, 0.2308, 0.3702], ["O", 0.4295, 0.9382, 0.5672], ["O", 0.649, 0.2465, 0.5889], ["Nb", 0.5829, 0.0601, 0.3539], ["Nb", 0.8701, 0.1098, 0.856], ["O", 0.6564, 0.8339, 0.4849], ["O", 0.4167, 0.1292, 0.8536], ["O", 0.9199, 0.9551, 0.7107], ["O", 0.3077, 0.3329, 0.3599], ["Al", 0.0387, 0.566, 0.3572], ["O", 0.1499, 0.0276, 0.3769], ["Nb", 0.0396, 0.3883, 0.2758], ["O", 0.132, 0.4729, 0.349], ["O", 0.8431, 0.6707, 0.8043], ["O", 0.2977, 0.5338, 0.8853], ["Al", 0.7131, 0.6204, 0.6467], ["O", 0.8084, 0.2652, 0.6971], ["O", 0.8974, 0.1735, 0.7768], ["Nb", 0.958, 0.8537, 0.8301], ["O", 0.4078, 0.4474, 0.4662], ["Nb", 0.5676, 0.8169, 0.6714], ["O", 0.0689, 0.315, 0.545], ["O", 0.0341, 0.0382, 0.583], ["O", 0.8791, 0.1055, 0.464], ["O", 0.4874, 0.4227, 0.2671], ["O", 0.1467, 0.3328, 0.4419], ["O", 0.691, 0.3714, 0.8508], ["O", 0.6141, 0.9531, 0.401], ["O", 0.211, 0.685, 0.6013], ["Al", 0.7746, 0.7696, 0.4709], ["Nb", 0.2618, 0.1048, 0.8151], ["Al", 0.5538, 0.8169, 0.2684], ["O", 0.2339, 0.8537, 0.4417], ["O", 0.0912, 0.5086, 0.6994], ["O", 0.2446, 0.4435, 0.6266], ["Al", 0.6421, 0.5951, 0.2739], ["O", 0.6366, 0.6988, 0.6835], ["Al", 0.6979, 0.0013, 0.4607], ["O", 0.1515, 0.5328, 0.2334], ["O", 0.3827, 0.7157, 0.7038], ["O", 0.8921, 0.2262, 0.2459], ["O", 0.9965, 0.1806, 0.651], ["Al", 0.5926, 0.18, 0.8354], ["O", 0.3123, 0.2975, 0.5625], ["H", 0.3489, 0.8229, 0.267], ["H", 0.7899, 0.6516, 0.2008], ["H", 0.7279, 0.8262, 0.2119], ["H", 0.2467, 0.6255, 0.2382], ["H", 0.8806, 0.9293, 0.9132], ["H", 0.2791, 0.6096, 0.8895], ["H", 0.7619, 0.3926, 0.876], ["H", 0.3999, 0.3798, 0.8429]]}, "structure_after_r2scan": {"lattice_angstrom": [[10.97, 0.0, 0.0], [-5.485, 9.5, 0.0], [0.0, 0.0, 26.536]], "sites_fractional": [["W", 0.1566, 0.6765, 0.0589], ["S", 0.824, 0.3438, 0.9995], ["S", 0.823, 0.3434, 0.1178], ["W", 0.3234, 0.0101, 0.0586], ["S", 0.9904, 0.677, 0.9997], ["S", 0.9898, 0.6762, 0.1182], ["W", 0.1568, 0.1768, 0.0591], ["S", 0.8225, 0.842, 0.0012], ["S", 0.8244, 0.8444, 0.1177], ["W", 0.3234, 0.5102, 0.0589], ["S", 0.9906, 0.1775, 0.0003], ["S", 0.9903, 0.1772, 0.1185], ["W", 0.4902, 0.8436, 0.059], ["S", 0.1568, 0.5101, 0.9996], ["S", 0.157, 0.5101, 0.1179], ["W", 0.4895, 0.3427, 0.0586], ["S", 0.1562, 0.0101, 0.9996], ["S", 0.1574, 0.0102, 0.1181], ["W", 0.656, 0.676, 0.0595], ["S", 0.3226, 0.3432, 0.9996], ["S", 0.3236, 0.3435, 0.1181], ["W", 0.8234, 0.0109, 0.0591], ["S", 0.4904, 0.6769, 0.9999], ["S", 0.4896, 0.6767, 0.1185], ["W", 0.6563, 0.177, 0.0584], ["S", 0.3235, 0.843, 0.9997], ["S", 0.3233, 0.8437, 0.118], ["W", 0.8235, 0.5101, 0.0587], ["S", 0.4896, 0.1765, 0.9992], ["S", 0.4899, 0.1765, 0.1178], ["W", 0.9907, 0.8433, 0.0591], ["S", 0.6565, 0.5104, 0.9997], ["S", 0.6559, 0.5082, 0.1177], ["W", 0.9905, 0.3438, 0.059], ["S", 0.6569, 0.0099, 0.9996], ["S", 0.6563, 0.0117, 0.1177], ["Nb", 0.1982, 0.0495, 0.5566], ["Nb", 0.2335, 0.3511, 0.51], ["O", 0.5797, 0.1287, 0.7698], ["Al", 0.4039, 0.4132, 0.6151], ["O", 0.8507, 0.9988, 0.911], ["O", 0.6385, 0.6282, 0.4354], ["O", 0.81, 0.6907, 0.5218], ["Nb", 0.78, 0.3652, 0.6385], ["O", 0.9456, 0.3842, 0.6129], ["Al", 0.3611, 0.734, 0.5579], ["O", 0.1343, 0.4113, 0.7836], ["Al", 0.6969, 0.506, 0.5444], ["O", 0.4546, 0.7116, 0.6092], ["Al", 0.625, 0.1087, 0.711], ["O", 0.1434, 0.8987, 0.8082], ["Al", 0.7486, 0.4831, 0.7931], ["O", 0.6249, 0.0739, 0.4897], ["O", 0.7325, 0.9341, 0.6225], ["O", 0.4292, 0.3748, 0.6734], ["O", 0.8878, 0.4431, 0.7785], ["O", 0.723, 0.527, 0.3105], ["O", 0.2792, 0.1368, 0.2898], ["O", 0.7705, 0.5067, 0.6737], ["Al", 0.9366, 0.7225, 0.5703], ["Al", 0.8088, 0.05, 0.2593], ["O", 0.0653, 0.071, 0.8284], ["O", 0.9309, 0.4734, 0.3083], ["O", 0.3209, 0.1581, 0.7482], ["O", 0.595, 0.4047, 0.7612], ["O", 0.7393, 0.6852, 0.2202], ["O", 0.1362, 0.7411, 0.3656], ["Al", 0.817, 0.9883, 0.7535], ["O", 0.3952, 0.1082, 0.5269], ["O", 0.0188, 0.279, 0.8701], ["O", 0.172, 0.1347, 0.4913], ["Nb", 0.2571, 0.9261, 0.3849], ["O", 0.3019, 0.0708, 0.6186], ["O", 0.381, 0.7689, 0.2494], ["Nb", 0.4799, 0.0878, 0.6087], ["Al", 0.0545, 0.3124, 0.61], ["O", 0.7001, 0.8995, 0.2209], ["O", 0.01, 0.1463, 0.3709], ["O", 0.1061, 0.855, 0.5507], ["O", 0.5656, 0.3696, 0.3865], ["Al", 0.4779, 0.2928, 0.7178], ["Nb", 0.9089, 0.9784, 0.643], ["O", 0.4112, 0.7885, 0.4912], ["Al", 0.1891, 0.3856, 0.8443], ["O", 0.387, 0.9465, 0.3318], ["Nb", 0.4378, 0.2996, 0.3156], ["O", 0.6361, 0.4007, 0.4937], ["O", 0.9391, 0.8201, 0.8926], ["O", 0.5738, 0.6923, 0.297], ["O", 0.525, 0.9855, 0.6559], ["O", 0.5892, 0.5225, 0.5937], ["O", 0.6648, 0.9589, 0.7209], ["Nb", 0.0346, 0.0831, 0.4351], ["O", 0.3659, 0.6049, 0.4073], ["O", 0.8804, 0.5066, 0.4], ["O", 0.8434, 0.5371, 0.5814], ["O", 0.4592, 0.0618, 0.4142], ["O", 0.5634, 0.2258, 0.3144], ["O", 0.5583, 0.2154, 0.6751], ["O", 0.1432, 0.2972, 0.2836], ["O", 0.7092, 0.1248, 0.8593], ["O", 0.8741, 0.7752, 0.6233], ["Nb", 0.7416, 0.4027, 0.3526], ["Nb", 0.9725, 0.3595, 0.7487], ["O", 0.8061, 0.9162, 0.8127], ["O", 0.6479, 0.9923, 0.2958], ["O", 0.9347, 0.8875, 0.4392], ["Al", 0.5677, 0.4432, 0.4447], ["O", 0.9472, 0.0195, 0.2787], ["Nb", 0.4317, 0.9874, 0.488], ["Nb", 0.1098, 0.1309, 0.3144], ["Nb", 0.2403, 0.5986, 0.6548], ["O", 0.2967, 0.3047, 0.8374], ["Nb", 0.4709, 0.651, 0.464], ["Al", 0.2398, 0.4272, 0.3871], ["O", 0.3321, 0.5605, 0.5239], ["O", 0.7549, 0.2307, 0.3639], ["O", 0.4254, 0.9227, 0.5653], ["O", 0.6447, 0.2516, 0.5859], ["Nb", 0.5854, 0.0586, 0.355], ["Nb", 0.8677, 0.1057, 0.8545], ["O", 0.6637, 0.8282, 0.4824], ["O", 0.4117, 0.1239, 0.8492], ["O", 0.9125, 0.9448, 0.7112], ["O", 0.3096, 0.3318, 0.3579], ["Al", 0.0345, 0.5612, 0.3638], ["O", 0.1632, 0.0328, 0.3781], ["Nb", 0.0396, 0.3961, 0.2782], ["O", 0.1221, 0.4628, 0.3529], ["O", 0.8405, 0.6646, 0.8008], ["O", 0.2999, 0.5343, 0.877], ["Al", 0.7149, 0.617, 0.6462], ["O", 0.8024, 0.2563, 0.6938], ["O", 0.8905, 0.1645, 0.7742], ["Nb", 0.9511, 0.8479, 0.828], ["O", 0.42, 0.4475, 0.4695], ["Nb", 0.5643, 0.8116, 0.6684], ["O", 0.0735, 0.304, 0.5448], ["O", 0.0418, 0.0409, 0.5851], ["O", 0.8915, 0.0957, 0.4645], ["O", 0.4841, 0.4205, 0.2641], ["O", 0.1567, 0.3254, 0.4422], ["O", 0.688, 0.3635, 0.8481], ["O", 0.6319, 0.9568, 0.3993], ["O", 0.2058, 0.6736, 0.5979], ["Al", 0.7812, 0.763, 0.4685], ["Nb", 0.2554, 0.0993, 0.8121], ["Al", 0.5539, 0.8165, 0.2667], ["O", 0.2441, 0.8844, 0.4545], ["O", 0.082, 0.4992, 0.6944], ["O", 0.2422, 0.4368, 0.6265], ["Al", 0.6385, 0.5934, 0.2716], ["O", 0.6363, 0.6961, 0.6815], ["Al", 0.7093, 0.998, 0.4595], ["O", 0.1575, 0.5405, 0.2379], ["O", 0.3789, 0.7162, 0.7008], ["O", 0.8887, 0.2331, 0.2501], ["O", 0.9933, 0.1749, 0.6524], ["Al", 0.5877, 0.173, 0.8316], ["O", 0.3172, 0.2946, 0.5637], ["H", 0.3516, 0.8318, 0.2635], ["H", 0.7926, 0.657, 0.1995], ["H", 0.7333, 0.8318, 0.2122], ["H", 0.2564, 0.6386, 0.241], ["H", 0.8789, 0.926, 0.9127], ["H", 0.2872, 0.6137, 0.8815], ["H", 0.7536, 0.3833, 0.8753], ["H", 0.3958, 0.3714, 0.8417]]}, "definitions": "The barrier for holes is the channel's valence edge less the insulator's, and that for electrons is the insulator's conduction edge less the channel's. By our own rule, the glass's valence edge passes over one filled level for every 20 anions, which in oxides usually puts it 0.2 to 0.7 eV under the highest, and with nitrogen can put it further. Its conduction edge passes over up to as many empty levels that are spread over fewer than ten atoms.", "run_times": ["r²SCAN and HSE06 on the channel in our DFT code, 2 runs (3 to 12 atoms): 22 to 28 s each on 16 vCPUs (AMD EPYC, Intel Xeon).", "melt, quench and vibrations of the glass with PET-MAD, 6 runs (108 atoms): 1,263 to 2,820 s each on 4 vCPUs (AMD EPYC, Intel Xeon).", "r²SCAN relaxation of the glass in our DFT code, 6 runs (108 atoms): 169 to 514 s each on 16 vCPUs (AMD EPYC, Intel Xeon).", "levels of the glass in our DFT code, once with HSE06 and twice with dielectric-dependent PBE0, 6 runs (108 atoms): 266 to 486 s each on 16 vCPUs (AMD EPYC, Intel Xeon).", "melt and quench of the film with PET-MAD, 16 runs (132 atoms): 2,175 to 5,385 s each on 4 vCPUs (AMD EPYC).", "relaxation of the sheet on the film with PET-MAD and D3, 16 runs (168 atoms): 297 to 723 s each on 4 vCPUs (AMD EPYC, Intel Xeon).", "r²SCAN+rVV10 relaxation of the stack in our DFT code, 16 runs (168 atoms): 68 to 136 s each on 16 vCPUs (AMD EPYC, Intel Xeon)."]}